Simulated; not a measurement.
{"step": "BBB* → B2* + B*", "face": "NbSi₂(10-12)", "about": "Part of a survey of atoms and small clusters of C, B, Si and P, some with N or O, which a precursor or co-reactant might leave in the thermal atomic layer deposition of NbSi2 on itself. The slab was cut from the crystal at rev-vdW-DF2's lattice (a = 4.810, c = 6.607 Å), and is 7.6 Å thick, with its lowest 52% of atoms held and Si outermost. In rev-vdW-DF2 it had the lowest surface energy, by only 1 to 3%, of 24 endings of 6 low-index faces that aren't polar, each in its smallest cell, at chemical potentials midway between those of the film's equilibria with its two neighbouring solids. In rev-vdW-DF2's tests of this slab with Cl, CO and an adatom, a finer k-mesh than the energies' moved an energy of adsorption by up to 0.006 eV (0.5%), a wider cell (where the site was the same) by 0.01 eV (1.0%), and more held layers by 0.03 eV (2.5%), where the percentages are of those energies' mean size.", "method": "Plane-wave PAW DFT in our DFT code. rev-vdW-DF2 made the structures and vibrations, from starts that learned potentials proposed, and r²SCAN+rVV10, optB88-vdW and RPBE are single points on those structures. optB88-vdW is close kin to rev-vdW-DF2, so their agreement shows little, and RPBE has no dispersion, so it binds large fragments too weakly. A star marks what is adsorbed. Each fragment is alone in its cell on a clean face, where a film that grows is crowded and rough. Energies are electronic, with no zero-point energy unless they say so. The slab is Nb27Si60, with its lowest 45 atoms held, in a cell of 1.53 nm² by 22.5 Å, with a dipole correction. Its k-mesh is 2×2 shifted for structures and 3×3 shifted for energies, which are extrapolated from a Gaussian smearing of 0.2 eV. Each energy had a search for lower electronic states. rev-vdW-DF2's also tested for a magnet, and the other methods have spin only where it found one. Wavenumbers are with the slab held still, so by the reduced mass the stretch of a bond to one of its atoms is too low, by up to about half where that atom is much the lighter. Reactants and products are each at their lowest found, and apart, from runs that aren't among those timed here. Atoms count as bonded within 1.22 times the sum of their covalent radii plus 0.1 Å, and hollows of different stacking aren't told apart.", "search": "The learned potential PET-MAD began 18 scans and 40 guesses with the bonds half made, and refined the lowest, which it also tried at 24 other places. Another learned potential climbed from 32 copies of the lowest tops. DFT tried 1 of the lowest paths, and a lower one may exist. Moves between sites and conformers are taken to be faster than the step. One calculator jumped between all these structures, which is the likely cause of any warning on its trajectory's energy.", "known_errors": ["Against 15 barriers of small molecules on Ru, Rh, Ir and NiAl, derived from measurements (three are those of functionals that match molecular beams, one of them RPBE), the mean absolute error was 0.41 eV (46% of the mean size) in rev-vdW-DF2, 0.50 (55%) in r²SCAN+rVV10, 0.35 (39%) in optB88-vdW and 0.16 (18%) in RPBE. On average rev-vdW-DF2 put the 7 from the gas 0.56 eV (77%) too low, the 5 splittings on the surface 0.29 eV (31%) too low and the 3 recombinations 0.28 eV (22%) too high. In rev-vdW-DF2, 29 differences between them of over 0.2 eV (0.87 on average) were 58% off, and 86% had the right sign. So rev-vdW-DF2 missed our pass mark (0.2 eV and 25%, with differences under 50% off and 85% right in sign). RPBE met it. Trends between faces are barely tested. No measured case had a halogen, a precursor or a large ligand, or was on Mo or a silicide.", "No measured case had B, Si, P, a bare cluster or a C–C scission, and the error in an energy of formation grows with each atom.", "A random 162 steps were searched again on PET-MAD alone, about three times as hard and from another seed. In rev-vdW-DF2 its top was over 0.1 eV lower (about 14% of a typical barrier) in 24, and that much higher in 11. Only 10 of the lower ones were converged saddles that lead to the products, and those were at most 0.5 eV lower.", "As a test of the program alone, VASP made r²SCAN+rVV10 single points on the same structures for 1099 steps of smaller fragments without spin. Its barriers differed from our DFT code's by a mean 0.004 eV (0.6% of their mean size), and by at most 0.03."], "outcome": "The top is a saddle that was converged on DFT's forces, with a negative curvature along its mode. DFT relaxations from its two sides gave the structures before and after it. Those could stop at 0.05 eV/Å, so either may be a shelf and no true minimum.", "top_above_the_reactants_eV": {"rev-vdW-DF2": 0.4, "r²SCAN+rVV10": 0.47, "optB88-vdW": 0.33, "RPBE": 0.44, "range": "0.14 eV, 34% of their mean size (0.14 eV without RPBE)"}, "reaction_energy_eV": {"rev-vdW-DF2": -0.12, "r²SCAN+rVV10": -0.09, "optB88-vdW": -0.19, "RPBE": -0.05, "range": "0.14 eV, 124% of their mean size (0.10 eV without RPBE)", "signs": "agree"}, "rates": {"about": "By transition-state theory, at kT/h over the highest in free energy of the top and the two sides, with no tunnelling, diffusion or count of equivalent paths. Where two fragments meet, a constant is per site, and is to be multiplied by both coverages. The adsorbate's atoms vibrate harmonically on a rigid slab, with imaginary modes and those under 50 cm⁻¹ raised to that, which understates the entropy of what is loosely bound.", "°C": [200, 300, 400], "forward": {"rev-vdW-DF2_zero_point_change_to_the_top_eV": -0.01, "rev-vdW-DF2_prefactor_over_the_top_at_300_°C_per_s": "6.5e+12", "log10_rate_constant_per_s": {"rev-vdW-DF2": [8.7, 9.4, 9.9], "r²SCAN+rVV10": [7.9, 8.8, 9.4], "optB88-vdW": [9.4, 10.0, 10.4], "RPBE": [8.2, 9.1, 9.6], "range": [1.5, 1.2, 1.0], "range_without_RPBE": [1.5, 1.2, 1.0]}}, "backward": {"rev-vdW-DF2_zero_point_change_to_the_top_eV": -0.04, "rev-vdW-DF2_prefactor_over_the_top_at_300_°C_per_s": "8.6e+12", "log10_rate_constant_per_s": {"rev-vdW-DF2": [7.8, 8.7, 9.4], "r²SCAN+rVV10": [7.3, 8.3, 9.1], "optB88-vdW": [7.8, 8.7, 9.4], "RPBE": [8.1, 9.0, 9.6], "range": [0.8, 0.7, 0.5], "range_without_RPBE": [0.5, 0.4, 0.3]}}}, "in_rev-vdW-DF2": {"apart": {"BBB*": "B to 2 Nb and 2 Si; B to 2 Nb and 1 Si; B to 3 Nb and 3 Si", "B*": "B to 3 Nb and 3 Si", "B2*": "B to 2 Nb and 1 Si; B to 2 Nb and 2 Si"}, "along_the_path": {"before": {"eV_against_the_top_on_the_structures_mesh": -0.39, "parting_B2–B3_Å": 1.79, "bonded": "B to 2 Nb and 2 Si; B to 2 Nb and 1 Si; B to 3 Nb and 3 Si"}, "top": {"eV_against_the_top_on_the_structures_mesh": 0.0, "parting_B2–B3_Å": 2.65, "bonded": "B to 2 Nb and 2 Si; B to 2 Nb and 1 Si; B to 3 Nb and 3 Si"}, "after": {"eV_against_the_top_on_the_structures_mesh": -0.05, "parting_B2–B3_Å": 2.99, "bonded": "B to 2 Nb and 2 Si; B to 2 Nb and 1 Si; B to 3 Nb and 3 Si"}}, "at_the_top": {"bonds_to_the_slab_Å": {"B1–Si(s)": [2.1, 2.13], "B1–Nb(s)": [2.38, 2.51], "B2–Si(s)": [1.91], "B2–Nb(s)": [2.37, 2.39], "B3–Si(s)": [1.97, 2.02, 2.23], "B3–Nb(s)": [2.49, 2.59, 2.6]}, "own_bonds_Å": {"B1–B2": 1.59}, "bader_charge_e": -3.13, "bader_charges_e": {"B1": -0.74, "B2": -1.0, "B3": -1.39}, "work_function_eV": {"clean": 4.98, "with_it": 4.93}, "d_band_centre_of_the_bonded_atoms_when_clean_eV": 0.61, "largest_move_of_a_slab_atom_Å": 0.77, "wavenumbers_cm-1": "285 317 341 390 442 477 555 588 1077", "structure_Å": "B1 0.00 0.00 0.12; B2 -0.68 -1.42 0.35; B3 0.10 -3.88 -0.28; Nb(s) -1.86 -0.48 -1.50; Nb(s) 1.16 -1.67 -1.13; Si(s) -0.84 1.85 -0.53; Si(s) 1.84 0.88 -0.35; Si(s) -1.87 -2.86 -0.02; Si(s) 0.42 -4.05 -2.22; Nb(s) -1.99 -5.15 -1.16; Nb(s) 2.46 -4.52 -0.71; Si(s) 0.25 -5.84 0.19"}}, "doubts": ["Some of these results are doubtful; see the notes after them."], "notes_on_the_results": {"doubts": ["BBB* moves an atom of the slab by 1.15 Å, so it doesn't simply lie on the face as that was cut.", "On a rigid slab the saddle has no imaginary mode, so its lowest one is left out of the rates.", "The top moves an atom of the slab by 0.77 Å, so it doesn't simply lie on the face as that was cut."]}, "run_times": ["a search for a fragment's poses with the learned potential PET-MAD (90 atoms): 527 s on 16 vCPUs (Intel Xeon).", "a search for a step's saddles with the learned potential PET-MAD (90 atoms): 1,211 s on 16 vCPUs (Intel Xeon).", "rev-vdW-DF2 search for a saddle and its ends in our DFT code, with the learned potential PET-MAD choosing the steps (90 atoms): 844 s on 16 vCPUs (Intel Xeon).", "rev-vdW-DF2 relaxation of a slab in our DFT code (87 atoms): 33 s on 16 vCPUs (AMD EPYC).", "rev-vdW-DF2 single point on a slab in our DFT code, with a search for lower electronic states, 3 runs (87 to 90 atoms): 16 to 213 s each on 16 vCPUs (AMD EPYC).", "r²SCAN+rVV10 single point on a slab in our DFT code, with a search for lower electronic states, 2 runs (87 to 90 atoms): 126 to 149 s each on 16 vCPUs (AMD EPYC).", "optB88-vdW single point on a slab in our DFT code, with a search for lower electronic states, 2 runs (87 to 90 atoms): 36 to 103 s each on 16 vCPUs (AMD EPYC, Intel Xeon).", "RPBE single point on a slab in our DFT code, with a search for lower electronic states, 2 runs (87 to 90 atoms): 31 to 70 s each on 16 vCPUs (AMD EPYC, Intel Xeon).", "searches for saddles and their ends with a learned potential, and not DFT (90 atoms): 23 s on one shared H100.", "rev-vdW-DF2 force constants of an adsorbate by finite differences in our DFT code (90 atoms): 252 s on 16 vCPUs (AMD EPYC)."]}